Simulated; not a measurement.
{"formula": "MgGeN2", "space_group": "Pna2_1", "property": "point defect", "of": {"defect": "N vacancy", "site": ["N", "4a", 0.1006, 0.1439, 0.406]}, "method": {"name": "DD-RSH-CAM supercell at one k-point, with the atoms held where r²SCAN left them after a search in PBEsol, and corrected for its size", "program": "VASP 6.6.1, with our DFT code for the band gap and the permittivities, and pydefect 0.10.1 for the correction", "known_error": "Seven anion vacancies' levels were 0.2 eV from measured ones on average."}, "notes": ["Charges from +3 to −1 were calculated, in a supercell of 64 atoms whose images lie 10.0 Å apart. There, at one mean-value k-point, away from Γ, VASP relaxed twelve defect structures with PBEsol, and then, with r²SCAN, the best at each charge that the defect held. A relaxation stops, often at its first step in the second functional, once it is predicted to gain under 4 meV more in the first or 8 meV in the second, and that gain is counted. One that runs out of steps may have up to 50 meV left. The size correction (after Kumagai and Oba) uses a static permittivity of 8.0 to 9.4 by axis. Of two sites it is on the one that is lowest at a charge of +3, by 0.28 eV in PBEsol. Its other charges were started only there, and on another site its levels may differ.", "The remaining notes are on the crystal's structure and ground state.", "The gap in r²SCAN is typically 20 to 30% too narrow, by our tests."], "caution": "Some of these results are doubtful; see the notes after them.", "values": {"host_band_gap_eV": 4.86, "stable_charges": [3, 2, 1, 0, -1], "transition_levels": [{"charges": "+3/+2", "above_valence_band_eV": 1.16, "below_conduction_band_eV": 3.69}, {"charges": "+2/+1", "above_valence_band_eV": 1.2, "below_conduction_band_eV": 3.66}, {"charges": "+1/0", "above_valence_band_eV": 3.43, "below_conduction_band_eV": 1.42}, {"charges": "0/-1", "above_valence_band_eV": 4.02, "below_conduction_band_eV": 0.84}]}, "structure": {"cell": {"a": 5.497, "b": 6.606, "c": 5.171}, "sites": [["Mg", "4a", 0.0849, 0.1234, 0], ["Ge", "4a", 0.0736, 0.6258, 0.0078], ["N", "4a", 0.0598, 0.6066, 0.3673], ["N", "4a", 0.1006, 0.1439, 0.406]], "relaxed_in": "r²SCAN", "starting_structure": "a calculated one from the Materials Project"}, "ground_state": {"method": "r²SCAN", "program": "our DFT code", "energy_above_hull_meV_per_atom": 0, "magnetic_order": "none"}, "notes_on_the_results": {"notes": ["VASP then ran DD-RSH-CAM on five of the defect's structures and on the perfect cell, with the atoms held. Those are the states that were stable in r²SCAN or might become so, and the hybrid hasn't tested any other charge. The valence-band top is the perfect cell's highest level, moved by r²SCAN's step from its k-point to the true top, and the gap of 4.9 eV is DD-RSH-CAM's by our DFT code. DD-RSH-CAM's share of exact exchange falls from 100% at short range to 22% at long range, which is the inverse of the crystal's electronic permittivity, and is half way between at 0.4 Å.", "As the Fermi level rises through the gap, the defect's charge goes from +3 to +2, then +1, then 0, then −1. (+3/+2) lies 1.16 eV above the valence-band top and 3.69 eV below the conduction-band bottom. (+2/+1) lies 1.20 eV above the valence-band top and 3.66 eV below the conduction-band bottom. (+1/0) lies 3.43 eV above the valence-band top and 1.42 eV below the conduction-band bottom. (0/−1) lies 4.02 eV above the valence-band top and 0.84 eV below the conduction-band bottom.", "Counting from the valence-band top, the study from r²SCAN's energies, in HSE06's gap of 4.1 eV, has (+3/+2) at 0.42 eV; (+2/+1) at 0.52 eV; (+1/0) at 2.77 eV; (0/−1) at 3.34 eV. That puts (+3/+2) 3.72 eV, (+2/+1) 3.62 eV, (+1/0) 1.38 eV and (0/−1) 0.80 eV below HSE06's conduction-band bottom.", "At a charge of +3, its 2 nearest Ge (at first 1.87 Å away) move about 0.4 Å outwards, and its 2 nearest Mg (at first 2.10 Å away) move about 0.4 Å outwards. At a charge of +2, with one unpaired electron and 76% of the atoms' spin on two Ge and five N, its 2 nearest Ge (at first 1.87 Å away) move about 0.15 Å outwards, and its 2 nearest Mg (at first 2.10 Å away) move by 0.2 to 0.4 Å outwards. At a charge of +1, its 2 nearest Ge (at first 1.87 Å away) move about 0.05 Å inwards, and its 2 nearest Mg (at first 2.10 Å away) move about 0.15 Å outwards. At a charge of 0, with one unpaired electron and 75% of the atoms' spin on two Ge and two N, its 2 nearest Ge (at first 1.87 Å away) move about 0.05 Å inwards, and its 2 nearest Mg (at first 2.10 Å away) move about 0.05 Å outwards. At a charge of −1, its 2 nearest Ge (at first 1.87 Å away) move about 0.1 Å inwards, and its 2 nearest Mg (at first 2.10 Å away) move about 0.1 Å inwards.", "At a charge of −1, DD-RSH-CAM leaves a force of 0.9 eV/Å, net of any in the perfect cell, on an atom, so that state might gain up to some tenths of an eV by relaxing.", "The charge +2 is stable by only 0.02 eV, which is within this method's error, so it may not be stable at all.", "The remaining notes are on the crystal's structure and ground state.", "An estimate puts this formula's other structure higher. It rests on a stored DFT result in our DFT code's r²SCAN+rVV10, shifted by a fit to the scale of our DFT code's r²SCAN. Only the shift depends on a structure that a learned potential relaxed."]}, "run_times": {"this_property": ["Our DFT code, r²SCAN DFPT permittivity and Born charges with their ground state (16 atoms, 54 k-points, 54-point k-mesh for the density and further k-points of its own for the field's response): 29 s on 16 vCPUs (Intel Xeon).", "Our DFT code, RPA@r²SCAN dielectric matrix at one q-point with its ground state (16 atoms, 2 k-points, 783 empty bands, 150 eV screening cutoff): 13 s on 16 vCPUs (AMD EPYC).", "Our DFT code, DD-RSH-CAM single point (16 atoms, 36 k-points): 28 s on 16 vCPUs (AMD EPYC).", "Our DFT code, DD-RSH-CAM's screened stand-in single point with band energies (16 atoms, 36 k-points, bands at 1 k-point): 35 s on 16 vCPUs (AMD EPYC).", "Our DFT code, r²SCAN single point (16 atoms, 54 k-points): 16 s on 4 vCPUs (AMD EPYC).", "Our DFT code, HSE06 single point with band energies (16 atoms, 36 k-points, bands at 1 k-point): 32 s on 16 vCPUs (Intel Xeon).", "Our DFT code, r²SCAN single point with band energies (16 atoms, 108 k-points, bands at 4 k-points): 24 s on 4 vCPUs (AMD EPYC).", "Our DFT code, r²SCAN DFPT Γ-point phonons, permittivity and Born charges with their ground state (16 atoms, 54 k-points, 54-point k-mesh for the density and further k-points of its own for the field's response): 37 s on 16 vCPUs (AMD EPYC).", "pydefect, finite-size charge corrections, 17 runs: 2 to 3 s each on 4 vCPUs, summing to 40 s.", "Its runs, timed or not, include those on the perfect crystal, and the semilocal search for the defect's structures."]}}